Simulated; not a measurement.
{"formula": "Sr3Pt4Zn7", "space_group": "C2/m", "property": "optical response and colour of a metal", "method": {"name": "r²SCAN", "program": "dft", "known_error": "In our tests on 21 metals, its reflectance near 633 nm missed the measured one by 4 percentage points in the median, but by 19 to 28 in copper, TiN and AuAl₂, and in an earlier test by 38 in VN."}, "notes": ["The spectrum is that of independent particles, without local fields or spin–orbit coupling. The free electrons' damping isn't calculated, but taken as 0.1 eV. The transitions between bands are smeared by 0.1 eV, and their lifetimes, which would smooth peaks and dips, are left out.", "A reflectance is a flat surface's at normal incidence, and the colour is that of its mirror reflection in daylight. They and ε are means over polarisations. The film is free-standing and has that mean ε, and the sunlight is AM1.5G. The sphere is far smaller than the wavelength, and a value for a range is a mean over photon energy.", "The lowest plasmon is taken as the first energy at which ε₁ rises through zero with an ε₂ under 2, or under 5 if that zero is sharp. The strongest peak of energy loss can lie far higher. Over 8 eV ε₁ often grazes zero, so the plasmon can be many eV wide, and another zero could have counted. Its energy hasn't been tested against measurement."], "structure": {"cell": {"a": 16.003, "b": 4.388, "c": 9.604, "beta": 125.7}, "sites": [["Sr", "2a", 0, 0, 0], ["Sr", "4i", 0.3058, 0, 0.3024], ["Pt", "4i", 0.1124, 0, 0.8246], ["Pt", "4i", 0.3357, 0, 0.7094], ["Zn", "2c", 0, 0, 0.5], ["Zn", "4i", 0.1495, 0, 0.4177], ["Zn", "4i", 0.3193, 0, 0.9754], ["Zn", "4i", 0.4992, 0, 0.7224]], "relaxed_in": "r²SCAN", "starting_structure": "a calculated one from the Alexandria database"}, "values": {"unscreened_plasma_energy_of_free_electrons_eV": 3.77, "least_unscreened_plasma_energy_over_polarisations_eV": 3.19, "polarisation_of_plasmon_and_onset": "in the direction in which the crystal conducts best", "lowest_plasmon_eV": 11.91, "interband_onset_eV": null, "reflectance_percent": {"450 nm": 50, "550 nm": 63, "633 nm": 68, "650 nm": 68}, "permittivity_at_633_nm": {"ε1": -12, "ε2": 16}, "interband_ε2": {"0.5 eV": 84, "0.75 eV": 48, "1 eV": 48, "1.25 eV": 33, "1.5 eV": 27, "2 eV": 15, "3 eV": 9.9, "5 eV": 4.0}, "plasmonic_quality_−ε1/ε2_at_633_nm": 0.75, "colour_CIELAB": {"L*": 83, "a*": 0, "b*": 11, "C*": 11}, "sunlight_absorbed_by_an_opaque_piece_percent": 34, "daylight_through_a_10_nm_film_percent": 32, "width_of_hyperbolic_range_eV": 0.0, "absorption_of_a_small_sphere_in_water_um2_per_um3": {"400 to 700 nm": 23, "700 to 1350 nm": 4.2}, "mean_interband_ε2_from_800_to_2500_nm": 44}, "ground_state": {"method": "r²SCAN", "program": "dft", "energy_above_hull_meV_per_atom": 48, "magnetic_order": "none"}, "notes_on_the_results": {"notes": ["The free electrons' plasma energy is 3.77 eV (4.5 along b, 3.4 perpendicular to the bc plane and 3.2 along c). The plasmon is given for light polarised in the direction in which the crystal conducts best. That polarisation's ε₁ first rises through zero at 6.59 eV, but with an ε₂ of 2.9 that is too damped to count as a plasmon. With such a loss a zero counts only if its width is under a fifth of its energy, and this one's width is more than that energy. The lowest zero that is sharp, or has little loss, is the plasmon at 11.91 eV.", "For light polarised in the direction in which the crystal conducts best, the ε₂ of the transitions between bands is already over 1 at 0.3 eV, the lowest energy that is looked at, so no onset is given. A clear window, in which it stays under 1 just above the plasmon, is looked for only where the plasmon lies under 5 eV.", "At 633 nm, depending on the polarisation, the reflectance runs from 66 to 69%, a contrast of 3 points.", "The absorption of a small sphere of it in water has no strong, clear peak between 0.5 and 5 eV, but rises to 111 μm² per μm³ by 5 eV. The sphere's plasmon needs ε₁ near −3.5 and a small ε₂.", "From 0.76 eV to 0.97 eV, ε₁ is negative for one polarisation and positive for another, and that is the widest of several such stretches. But to count as hyperbolic it has to be larger in size than ε₂ in both, and no such range is 0.05 eV wide. Within that stretch it comes nearest at 0.88 eV, where ε is −15 + 38i along b and 5.5 + 52i along c."]}, "run_times": {"this_property": ["r²SCAN single point with independent-particle optics (14 atoms, 240 k-points, 120-point k-mesh for the optics, 209 bands, k·p interpolation between the k-points): 67 s on 16 vCPUs (AMD EPYC)."]}}